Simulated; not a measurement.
{"formula": "Gd3Bi2O8", "space_group": "Cm", "property": "orbital make-up of the electronic states", "method": {"name": "r²SCAN, with Löwdin's projections of the states", "program": "our DFT code", "known_error": "In our tests on 61 crystals, our DFT code and VASP agreed within 0.05 eV on a centre and 1 point on a share nine times in ten, but another choice of orbitals often changes a share by 10 to 60% of itself, and typically moves a centre by 0.1 eV, or by 0.3 for an early metal's d and 0.7 for a metal's p."}, "notes": ["Our DFT code projects the states on free atoms' orbitals, made orthogonal by Löwdin's method, and our own script averages over energy, so counts and shares are approximate.", "A shell's centre is the mean energy of the middle 80% of its filled states, over all its element's atoms, and its marks are the means around their 10% and 90% points. Its count includes its share of the bonds, so a formally empty shell has one too.", "What a shell has below the lowest energy that is counted, as in the 2s bands of N, O and F, is left out, so its count can be short.", "r²SCAN puts Gd's filled 4f states about 3 eV too high, and its empty ones too low.", "Energies are from the valence-band top, and states are counted down to −12 eV, or −17 for Bi 6s. A shell may have gaps between its marks, so its centre is a mean and needn't be a level. Weight in a distant band can pull a mark far out, and the centre too.", "The shares of the highest filled and the lowest empty state are means over any states that are degenerate with them. Those within 0.3 eV can differ, since a flatter band nearby can outweigh that state.", "The rest of the states lies in shells that aren't named, such as most elements' outer s, or in no orbital, as between the atoms. Most metals' empty p shells aren't projected on, so their neighbours' counts and shares take in part of that weight.", "The d shell of Gd is wide enough to take in part of the neighbours' states, so its weight in the filled states can be too high.", "These states are calculated without spin–orbit coupling, which would split Bi 6p and Gd 4f.", "The remaining notes are on the crystal's structure and ground state.", "The ground state's band edges weren't searched for again with spin–orbit coupling, so its gap with that may be too wide. The ground state's two gaps alone don't show whether spin–orbit coupling has inverted the bands.", "r²SCAN can choose the wrong magnetic order, or give one to a crystal that really has none."], "caution": "The crystal's structure or ground state is in some doubt; see the notes after the results.", "values": {"filled_shells": {"Gd 5d": {"electrons_per_atom": 1.2, "centre_eV": -3.37, "lower_mark_eV": -5.0, "upper_mark_eV": -1.9}, "Gd 4f": {"electrons_per_atom": 7.1, "centre_eV": -3.28, "lower_mark_eV": -3.7, "upper_mark_eV": -2.5}, "Bi 6s": {"electrons_per_atom": 1.6, "centre_eV": -8.8, "lower_mark_eV": -10.5, "upper_mark_eV": -0.8}, "Bi 6p": {"electrons_per_atom": 1.3, "centre_eV": -4.53, "lower_mark_eV": -5.4, "upper_mark_eV": -2.7}, "O 2p": {"electrons_per_atom": 4.9, "centre_eV": -2.95, "lower_mark_eV": -4.9, "upper_mark_eV": -1.5}}, "shares_within_0.3_eV_of_the_valence_band_top_percent": {"O 2p": 69, "Bi 6s": 21, "Gd 5d": 3, "Gd 4f": 2, "Bi 6p": 1, "the rest": 4}, "shares_within_0.3_eV_of_the_conduction_band_bottom_percent": {"O 2p": 66, "Bi 6s": 24, "Gd 5d": 5, "Gd 4f": 1, "Bi 6p": 1, "the rest": 3}, "shares_of_the_highest_filled_state_percent": {"O 2p": 68, "Bi 6s": 23, "Gd 5d": 3, "Gd 4f": 1, "Bi 6p": 1, "the rest": 4}, "shares_of_the_lowest_empty_state_percent": {"O 2p": 66, "Bi 6s": 23, "Gd 5d": 4, "Gd 4f": 1, "Bi 6p": 1, "the rest": 4}}, "structure": {"cell": {"a": 13.106, "b": 3.735, "c": 9.614, "beta": 120.55}, "sites": [["Gd", "2a", 0, 0, 0], ["Gd", "2a", 0.1675, 0, 0.7516], ["Gd", "2a", 0.5544, 0, 0.374], ["Bi", "2a", 0.3813, 0, 0.6203], ["Bi", "2a", 0.7773, 0, 0.1812], ["O", "2a", 0.1714, 0, 0.5049], ["O", "2a", 0.1973, 0, 0.0166], ["O", "2a", 0.3558, 0, 0.3378], ["O", "2a", 0.3719, 0, 0.8584], ["O", "2a", 0.5814, 0, 0.6367], ["O", "2a", 0.6045, 0, 0.1678], ["O", "2a", 0.9485, 0, 0.1954], ["O", "2a", 0.9749, 0, 0.7411]], "relaxed_in": "r²SCAN", "starting_structure": "a calculated one from the Materials Project"}, "ground_state": {"method": "r²SCAN", "program": "our DFT code", "energy_above_hull_meV_per_atom": 98, "magnetic_order": "antiferromagnetic"}, "notes_on_the_results": {"notes": ["The remaining notes are on the crystal's structure and ground state.", "In r²SCAN, a gap as narrow as this crystal's is often half the real one, or less."]}, "run_times": {"this_property": ["Our DFT code, r²SCAN single point with density of states (26 atoms, 80 k-points, 504-point k-mesh for the density of states, spin-polarised): 6.7 min on 16 vCPUs (AMD EPYC)."]}}